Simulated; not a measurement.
{"formula": "Ag(C8H6ON4S)(PF6)", "space_group": "Cm", "property": "Bader charges", "method": {"name": "r²SCAN+rVV10, with Bader's analysis of the density", "program": "our DFT code", "known_error": "In our tests on over 100 crystals, our DFT code's and VASP's mean charges of an element differed by 0.01 e in the median, and by about 0.3 e at most, in perchlorates, where our DFT code's match a calculation with all the electrons."}, "notes": ["Sites are numbered by element in the order of the structure's list, and are given only where an element's atoms differ by 0.05 e or more.", "A Bader charge is not an oxidation state: in a salt it's usually smaller, and in an alloy it also counts how the atoms share the space.", "Our own script averages the atoms' charges, and gives any maximum of the density on a bond between two like atoms of a non-metal or metalloid to those atoms.", "The remaining notes are on the crystal's structure and ground state.", "r²SCAN+rVV10 puts Cu's and Ag's filled d levels too high, so such a compound's gap is typically 0.6 to 1.1 eV too narrow, and can close."], "structure": {"cell": {"a": 10.909, "b": 10.077, "c": 5.78, "beta": 112.08}, "sites": [["Ag", "2a", 0.0039, 0, 0.0064], ["C", "4b", 0.1437, 0.289, 0.1065], ["C", "4b", 0.1743, 0.177, 0.7881], ["C", "4b", 0.251, 0.368, 0.1247], ["C", "4b", 0.2838, 0.2548, 0.8152], ["P", "2a", 0.4256, 0, 0.4428], ["O", "2a", 0.9599, 0, 0.418], ["N", "4b", 0.1065, 0.1915, 0.9366], ["N", "4b", 0.3223, 0.3498, 0.9866], ["H", "4b", 0.0879, 0.3028, 0.2255], ["H", "4b", 0.1406, 0.1018, 0.645], ["H", "4b", 0.3422, 0.2385, 0.7019], ["S", "2a", 0.814, 0, 0.3579], ["F", "2a", 0.2691, 0, 0.3987], ["F", "2a", 0.3885, 0, 0.1462], ["F", "2a", 0.4623, 0, 0.7394], ["F", "2a", 0.5818, 0, 0.4892], ["F", "4b", 0.4262, 0.161, 0.4415]], "relaxed_in": "r²SCAN+rVV10", "starting_structure": "a measured one from the Crystallography Open Database"}, "values": {"mean_charges_e": {"Ag": 0.71, "C": 0.56, "P": 3.99, "O": -1.31, "N": -1.27, "H": 0.14, "S": 1.38, "F": -0.83}, "charges_of_unlike_sites_e": {"C1": 0.6, "C2": 0.58, "C3": 0.48, "C4": 0.58}, "mean_basin_volumes_Å3": {"Ag": 19.9, "C": 9.1, "P": 2.1, "O": 15.9, "N": 13.1, "H": 5.3, "S": 15.5, "F": 14.1}}, "ground_state": {"method": "r²SCAN+rVV10", "program": "our DFT code", "energy_above_hull_meV_per_atom": 268, "magnetic_order": "none"}, "notes_on_the_results": {"notes": ["The remaining notes are on the crystal's structure and ground state.", "Its volume ends 7% smaller than in the measured structure from which it began. The calculation leaves out thermal and zero-point expansion."]}, "run_times": {"this_property": ["Our DFT code, r²SCAN+rVV10 single point with Bader charges (28 atoms, 144 k-points): 33 s on 16 vCPUs (AMD EPYC)."]}}